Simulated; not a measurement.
{"formula": "LiPdIn2", "space_group": "Fm-3m", "property": "phonon spectrum", "method": {"name": "harmonic phonons by finite displacements in r²SCAN", "program": "The DFT code for the forces and phonopy 4.13 for the interpolation, with our own scripts for the force constants and sums", "known_error": "In our tests on crystals that r²SCAN makes metals without moments, the entropy at 298 K was typically 2% from the measured one and at worst 13% too low (13 crystals), the highest optical frequency at Γ, without any longitudinal shift, typically 4% and at worst 14% (14), and the zone's boundary wasn't tested."}, "notes": ["The force constants are from frozen waves at 6 distinct wavevectors, on a superlattice that is at least 13 Å across.", "The electrons are smeared by 0.15 eV, which weakens any anomaly that comes from the Fermi surface.", "The sums over the modes are given whether or not the crystal survives to each temperature, and leave out anharmonicity, thermal expansion and the electrons' part.", "The k-points can move a metal's low modes far: in our tests a denser mesh raised one by half in one metal, and made a large imaginary one real in another.", "An instability that the Fermi surface causes between the calculated wavevectors could be missed, as could a weak one to a uniform strain.", "The Debye temperature is that of a Debye spectrum with the same mean frequency, and can lie far from the usual one, which rests on the sound waves.", "The dispersion's lines are in the reciprocal axes of the conventional cell, and run from Γ up to the wave that doubles the primitive cell. A point with * is interpolated, which is least sure for the lowest branches, and can make a real mode imaginary."], "values": {"has_imaginary_modes": false, "highest_frequency_cm-1": 331, "optical_frequencies_at_gamma_cm-1": [119, 119, 119, 124, 124, 124, 309, 309, 309], "frequencies_at_zone_boundary_cm-1": {"X": [38, 38, 93, 93, 95, 103, 134, 134, 139, 321, 326, 326], "L": [47, 47, 85, 85, 105, 116, 131, 140, 140, 317, 317, 331]}, "dispersion_cm-1": {"(ζ, 0, 0)": {"ζ = 0": [0, 0, 0, 119, 119, 119, 124, 124, 124, 309, 309, 309], "ζ = 1/4*": [31, 31, 46, 99, 99, 121, 123, 136, 136, 311, 312, 312], "ζ = 1/2": [52, 52, 79, 79, 80, 112, 132, 140, 140, 314, 318, 318], "ζ = 3/4*": [44, 44, 86, 86, 98, 101, 137, 137, 138, 319, 324, 324], "ζ = 1": [38, 38, 93, 93, 95, 103, 134, 134, 139, 321, 326, 326]}, "(ζ, ζ, 0)": {"ζ = 0": [0, 0, 0, 119, 119, 119, 124, 124, 124, 309, 309, 309], "ζ = 1/4*": [23, 43, 69, 89, 99, 120, 120, 137, 140, 312, 314, 315], "ζ = 1/2": [32, 62, 83, 84, 111, 121, 126, 133, 135, 318, 320, 325], "ζ = 3/4*": [38, 76, 77, 93, 100, 116, 119, 133, 145, 322, 323, 327], "ζ = 1": [38, 38, 93, 93, 95, 103, 134, 134, 139, 321, 326, 326]}, "(ζ, ζ, ζ)": {"ζ = 0": [0, 0, 0, 119, 119, 119, 124, 124, 124, 309, 309, 309], "ζ = 1/8*": [20, 20, 48, 102, 110, 110, 130, 130, 136, 311, 311, 312], "ζ = 1/4*": [36, 36, 80, 97, 97, 100, 135, 135, 138, 313, 313, 319], "ζ = 3/8*": [45, 45, 87, 87, 94, 117, 132, 139, 139, 316, 316, 327], "ζ = 1/2": [47, 47, 85, 85, 105, 116, 131, 140, 140, 317, 317, 331]}}, "density_of_states": {"bin_width_cm-1": 20, "percent_of_modes": [0, 3, 11, 6, 17, 12, 21, 4, 0, 0, 0, 0, 0, 0, 0, 11, 14]}, "mean_frequency_cm-1": 154, "mean_frequency_by_element_cm-1": {"Li": 309, "Pd": 96, "In": 105}, "debye_temperature_of_the_mean_frequency_K": 295, "widest_gap_cm-1": 159, "branch_groups": [{"branches": 9, "range_cm-1": [0, 150], "kinetic_energy_percent": {"In": 65, "Pd": 33}}, {"branches": 3, "range_cm-1": [309, 331], "kinetic_energy_percent": {"Li": 95}}], "zero_point_energy_meV_per_atom": 28.6, "vibrational_free_energy_meV_per_atom": {"50 K": 28, "100 K": 22, "200 K": -2, "298 K": -36, "600 K": -186, "1000 K": -443}, "vibrational_entropy_J_per_K_mol_atoms": {"50 K": 6.1, "100 K": 15.6, "200 K": 29.2, "298 K": 38.3, "600 K": 55.2, "1000 K": 67.8}, "isochoric_heat_capacity_J_per_K_mol_atoms": {"50 K": 10.2, "100 K": 17.0, "200 K": 21.9, "298 K": 23.4, "600 K": 24.5, "1000 K": 24.8}, "isochoric_specific_heat_at_298_K_J_per_g_K": 0.273, "mean_on_site_force_constant_N_per_m": {"Li": 40, "Pd": 67, "In": 90}, "rms_displacement_along_one_axis_at_298_K_Å": {"Li": 0.147, "Pd": 0.121, "In": 0.102}, "rms_displacement_along_one_axis_at_0_K_Å": {"Li": 0.093, "Pd": 0.045, "In": 0.041}}, "structure": {"cell": {"a": 6.553}, "sites": [["Li", "4a", 0, 0, 0], ["Pd", "4b", 0.5, 0.5, 0.5], ["In", "8c", 0.25, 0.25, 0.25]], "relaxed_in": "r²SCAN", "starting_structure": "a calculated one from the Materials Project"}, "ground_state": {"method": "r²SCAN", "program": "dft", "energy_above_hull_meV_per_atom": 7, "magnetic_order": "none"}, "notes_on_the_results": {"notes": ["The zone's boundary is listed only where a wave doubles the cell. The softest mode there has 50% of its kinetic energy on Pd and 46% on In, and moves the atoms mostly across the wavevector."]}, "run_times": {"this_property": ["r²SCAN single point (4 atoms, 3,456 k-points): 10 s on 4 vCPUs (Intel Xeon).", "r²SCAN single point, 11 runs: from 25 s (4 atoms, 3,456 k-points) to 2.9 min (16 atoms, 864 k-points) on 16 vCPUs (Intel Xeon), summing to 17 min.", "phonopy, phonon spectrum and thermal properties from given force constants (4 atoms): 1 s on 4 vCPUs (AMD EPYC).", "phonopy, phonon density of states from given force constants (4 atoms): 1 s on 4 vCPUs (AMD EPYC).", "phonopy, phonon dispersion from given force constants (4 atoms): 1 s on 4 vCPUs (AMD EPYC).", "Together these used 4.5 vCPU-hours."]}}